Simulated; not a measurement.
{"formula": "CsBeScSe3", "space_group": "Cmcm", "property": "band gap", "method": {"name": "HSE06, without phonons or spin–orbit coupling, but for the values that name the coupling", "program": "dft", "known_error": "In our tests on 150 semiconductors to which it gave 1 to 4 eV, HSE06 missed the measured gap by 0.3 eV on average, and was up to about 1 eV too narrow in ionic ones."}, "notes": ["In our tests on 16 gaps under 4 eV, HSE06 with the coupling was 0.2 eV narrower than measured on average, and it can be 1 eV narrower in an ionic crystal.", "Coordinates of k are in the reciprocal axes of the conventional cell."], "values": {"band_gap_eV": 2.52, "gap_type": "indirect", "valence_top_at": "Γ", "conduction_bottom_at": "zone-boundary point k = (0, 1, 0)", "least_direct_gap_eV": 2.59, "least_direct_gap_at": "zone-boundary point k = (0, 1, 0)", "band_gap_with_spin_orbit_eV": 2.44}, "structure": {"cell": {"a": 3.864, "b": 15.814, "c": 10.293}, "sites": [["Cs", "4c", 0, 0.2616, 0.25], ["Be", "4c", 0, 0.5387, 0.25], ["Sc", "4a", 0, 0, 0], ["Se", "4c", 0, 0.9521, 0.25], ["Se", "8f", 0, 0.3885, 0.565]], "relaxed_in": "r²SCAN+rVV10", "starting_structure": "a calculated one, made by putting other elements into a structure from the Materials Project or the Crystallography Open Database and relaxing it with the learned potential PET-OMat"}, "ground_state": {"method": "r²SCAN+rVV10", "program": "dft", "energy_above_hull_meV_per_atom": 0, "band_gap_eV": 1.95, "magnetic_order": "none"}, "notes_on_the_results": {"notes": ["The gap with spin–orbit coupling is HSE06's, less the 0.08 eV that the coupling takes from the gap in r²SCAN on this structure."]}, "run_times": {"this_property": ["HSE06 single point with band energies (12 atoms, 48 k-points, bands at 2 k-points): 25 s on 16 vCPUs (Intel Xeon).", "r²SCAN single point, 2 runs (12 atoms): 15 s (48 k-points) and 23 s (120 k-points) on 4 vCPUs (Intel Xeon).", "r²SCAN single point with band energies (12 atoms, 48 k-points, bands at 66 k-points): 10 s on 16 vCPUs (AMD EPYC).", "r²SCAN single point with band energies, 2 runs (12 atoms, 48 k-points): 15 s (bands at 7 k-points) and 24 s (bands at 25 k-points) on 4 vCPUs (Intel Xeon).", "r²SCAN+SOC single point with band energies (12 atoms, 48 k-points, with a search for the band edges over many further k-points): 20 s on 16 vCPUs (Intel Xeon).", "Together these used 20 vCPU-minutes.", "Of these, the runs added for a study of the band edges with spin–orbit coupling (methods run: r²SCAN, r²SCAN+SOC) used 13 vCPU-minutes.", "A calculation may also rest on runs that weren't added for it."]}}